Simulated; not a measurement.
{"formula": "Rb3Ho(PO4)2", "space_group": "P-3m1", "property": "relaxed structure and formation energy", "method": {"name": "r²SCAN", "program": "our DFT code", "known_error": "On compounds of trivalent lanthanides with 4f in the core in our tests, it missed measured volumes by 1.5% and five formation enthalpies by 0.1 eV per atom on average. Its competing phases and elements may have used any of our builds. Put on one zero, their energies agreed within 0.13 meV per atom in nine of ten, but about one magnetic run in fifty ended in another state."}, "notes": ["A learned potential took the relaxation's first steps, and DFT finished it. No distortion of lower symmetry was looked for, except any that an order of spins or orbitals brings, so the crystal may be unstable against one.", "The hull is built from a list of measured and predicted phases of these elements, in the same method. Most of those were relaxed by a learned potential and then loosely by DFT, which in a few left the potential's cell as it was.", "A label such as Rb1 counts that element's sites, in the structure's order.", "The formation energy is relative to bcc Rb, hcp Ho (taken without spin, though weak 5d moments would lower that metal by about 20 meV per atom in r²SCAN with 4f frozen), black P (measured enthalpies usually start from red P or else from white P, which lies higher) and O₂ molecules.", "Our list of phases has no other structure of this formula, so none was compared.", "Ho is calculated as trivalent, with its 4f electrons held in the core, so their moment and levels are left out. Its PAW file is pslibrary's, regenerated with an added f projector that was set by agreement with VASP.", "Holding 4f in the core leaves false steps in formation energy from one lanthanide to the next. In our tests against measurement, and relative to La₂O₃, the sesquioxides in plain r²SCAN are bound too weakly by 0.4 eV for each Pr, 0.25 for Nd and 0.1 for Sm, and too strongly by up to 0.1 for Tb to Er and 0.2 for Tm. Gd's and Lu's, with 4f in the valence, are 0.15 and 0.2 too weak on that scale. The steps are smaller in alloys. The energy above the hull mostly cancels these steps. A frozen 4f shell overstates the lanthanides' contraction. In our r²SCAN tests against measured cells, insulators' volumes were typically 2% too large with Pr or Nd and 1 to 2% too small with Dy to Tm, against 0.5% too large with Y, La or Lu.", "The gap in r²SCAN is usually too narrow, but the 4f levels that are left out, above all Pr's and Tb's, can really lie inside a wide gap, and make the real one narrower still."], "structure": {"cell": {"a": 5.684, "c": 8.075}, "sites": [["Rb", "1a", 0, 0, 0], ["Rb", "2d", "1/3", "2/3", 0.2494], ["Ho", "1b", 0, 0, 0.5], ["P", "2d", "1/3", "2/3", 0.7253], ["O", "2d", "1/3", "2/3", 0.9128], ["O", "6i", 0.1852, 0.8148, 0.6587]], "relaxed_in": "r²SCAN", "before_relaxation": {"source": "a calculated one from the Alexandria database", "space_group": "P-3m1", "cell": {"a": 5.732, "c": 8.246}, "sites": [["Rb", "1a", 0, 0, 0], ["Rb", "2d", "1/3", "2/3", 0.243], ["Ho", "1b", 0, 0, 0.5], ["P", "2d", "1/3", "2/3", 0.7227], ["O", "2d", "1/3", "2/3", 0.9083], ["O", "6i", 0.185, 0.815, 0.6575]]}}, "values": {"formation_energy_eV_per_atom": -2.806, "energy_above_hull_meV_per_atom": 0, "band_gap_eV": 5.55, "gap_is_direct": false, "least_direct_gap_eV": 5.71, "density_g_per_cm3": 4.49, "volume_Å3_per_atom": 16.14, "magnetic_order_without_4f_moments": "none", "dimensions_of_bonding": 3, "is_polar": false, "nearest_neighbours_Å": {"P–O": 1.51, "Ho–O": 2.23, "Rb–O": 2.72}, "neighbours": {"Rb1": "12 O (6 at 3.30 and 6 at 3.36 Å)", "Rb2": "7 O (1 at 2.72 and 6 at 2.94 Å) [6 more O at 3.53 to 3.61 Å]", "Ho": "6 O at 2.23 Å [HoO₆ octahedron]", "P": "4 O (1 at 1.51 and 3 at 1.55 Å)", "O1": "1 P at 1.51 Å and 4 Rb (1 at 2.72 and 3 at 3.36 Å)", "O2": "1 P at 1.55 Å, 1 Ho at 2.23 Å and 3 Rb (2 at 2.94 and 1 at 3.30 Å)"}, "shortest_distances_of_other_pairs_Å": {"Rb–P": 3.29, "Rb–Rb": 3.85, "Rb–Ho": 3.86}, "lowest_mixture_of_other_formulas": [{"formula": "Rb3PO4", "space_group": "Pnma", "share_of_atoms": 0.571, "formation_energy_eV_per_atom": -2.357, "structure_is_from": "the Materials Project"}, {"formula": "HoPO4", "space_group": "I4_1/amd", "share_of_atoms": 0.429, "formation_energy_eV_per_atom": -3.333, "structure_is_from": "the Materials Project"}], "energy_above_that_mixture_meV_per_atom": -31}, "notes_on_the_results": {"notes": ["Through its 6 O, Ho shares corners with 6 P. Through its 4 O, P shares corners with 3 Ho. That count leaves out Rb.", "The relaxed crystal is itself among the listed phases, one built by analogy with a form of Rb₃YP₂O₈.", "No moments survive from a start with parallel spins.", "The band gap is indirect, from A to Γ. The least direct gap lies at Γ."]}, "run_times": {"relaxation_and_ground_state": ["The learned potential PET-OMat, first guess at the structure, which DFT may not use (14 atoms): 11 s on 4 vCPUs (AMD EPYC).", "Our DFT code, r²SCAN single point, 2 runs (14 atoms): 12 s (48 k-points, spin-polarised) and 20 s (240 k-points) on 4 vCPUs (Intel Xeon).", "Our DFT code, r²SCAN relaxation (14 atoms, 48 k-points, 6 steps): 15 s on 4 vCPUs (Intel Xeon).", "Our DFT code, r²SCAN single point with band energies, 3 runs (14 atoms, 48 k-points): from 8 s (bands at 6 k-points) to 16 s (bands at 39 k-points) on 4 vCPUs (Intel Xeon), summing to 35 s.", "Together these used 6.2 vCPU-minutes."]}}